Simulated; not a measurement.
{"formula": "CaTa2O6", "space_group": "C2/m", "property": "lattice thermal conductivity", "of": {"temperature_K": 300}, "method": {"name": "the phonons' Boltzmann equation with three-phonon, four-phonon and isotope scattering, and wave-like tunnelling between branches, on forces from r²SCAN", "program": "The DFT code, phono3py 4.13 and FourPhonon 1.3, with our own scripts for the force constants", "known_error": "In our test of r²SCAN near 300 K on 44 crystals that are bonded in three dimensions, it lay typically 13% above single crystals' measured values and 50% above polycrystals', and one in ten was off by a factor of 2."}, "notes": ["The crystal is taken as perfectly ordered, and any mixing of its elements on one kind of site, as in a solid solution, would usually lower the conductivity, and greatly if their masses differ widely.", "The conductivity is a mean over directions, for the perfect lattice as it is at 0 K, whether or not that survives to this temperature.", "The force constants were fitted to the forces in 158 randomly displaced supercells, with Born charges found by perturbation theory with r²SCAN.", "The strongest bonds set the cubic forces' share, which says little of a loosely held atom.", "The carriers' medians are weighted by the heat that each mode carries, and that of the free path needn't be the product of the other two. These medians follow whichever modes still carry the heat, so more scattering can raise them.", "The carriers' speed along a direction is only its part that way, and the figures that name no direction are of the mean.", "Branches are counted from the lowest at each wavevector.", "The phonons' mesh has 1,050 wavevectors, and a listed mode's share of the heat is that of all its equivalent wavevectors together. The modes nearest Γ also stand for the longer waves that the mesh misses, so their shares, and those of the lowest frequencies, depend on the mesh.", "Tunnelling between branches is in the conductivity, and is left out of the shares of the heat and of the medians.", "Wavevectors q are in the reciprocal axes of the conventional cell.", "The values leave out spin–orbit coupling.", "The remaining notes are on the crystal's structure and ground state.", "In a wide-gap oxide of Ti, V, Nb, Ta, Mo or W, the gap in r²SCAN is typically 0 to 15% below the measured edge of absorption, by our tests."], "values": {"conductivity_W_per_m_K": 7.7, "conductivity_by_axis_W_per_m_K": {"a": 6.9, "b": 12, "c": 4.6}, "principal_conductivities_W_per_m_K": [4.4, 7.0, 12], "isotopically_pure_conductivity_W_per_m_K": 7.7, "conductivity_in_100_nm_grains_W_per_m_K": 5.2, "conductivity_by_axis_within_one_100_nm_grain_W_per_m_K": {"a": 4.0, "b": 8.4, "c": 3.0}, "frequency_below_which_heat_is_carried_in_100_nm_grains_cm-1": {"50%": 84, "90%": 338}, "percent_of_heat_by_the_lowest_three_branches_in_100_nm_grains": 63, "lattice_thermal_diffusivity_mm2_per_s": 3.4, "isochoric_heat_capacity_MJ_per_m3_K": 2.27, "heat_carriers": {"median_free_path_nm": 32, "median_speed_km_per_s": 2.6, "median_lifetime_ps": 12, "percent_of_heat_capacity_that_carries_half_the_heat": 1.6}, "heat_carriers_along_the_best_direction": {"median_speed_km_per_s": 2.3, "median_lifetime_ps": 8.5, "percent_of_heat_capacity_that_carries_half_the_heat": 1.7}, "heat_carriers_along_the_worst_direction": {"median_speed_km_per_s": 1.4, "median_lifetime_ps": 12, "percent_of_heat_capacity_that_carries_half_the_heat": 0.71}, "frequency_below_which_heat_is_carried_cm-1": {"50%": 64, "90%": 250}, "percent_of_heat_by_frequency_cm-1": {"0 to 50": 39, "50 to 100": 32, "100 to 150": 9, "150 to 200": 6, "200 to 250": 3, "250 to 300": 2, "300 to 350": 2, "350 to 400": 1, "over 400": 5}, "percent_of_heat_by_branch": {"1": 30, "2": 21, "3": 24, "4": 3, "5": 3, "6": 3, "7 to 27": 17}, "modes_that_carry_the_most_heat": [{"branch": 1, "at": "q = (1/5, 0, −1/7)", "equivalent_wavevectors": 2, "frequency_cm-1": 19, "speed_km_per_s": 2.4, "lifetime_ps": 390, "percent_of_heat": 3.6}, {"branch": 3, "at": "q = (1/5, 1/15, −1/7)", "equivalent_wavevectors": 4, "frequency_cm-1": 48, "speed_km_per_s": 5.0, "lifetime_ps": 42, "percent_of_heat": 2.8}, {"branch": 1, "at": "q = (0, 1/15, 0)", "equivalent_wavevectors": 2, "frequency_cm-1": 15, "speed_km_per_s": 2.6, "lifetime_ps": 270, "percent_of_heat": 2.5}, {"branch": 3, "at": "q = (0, 1/15, 0)", "equivalent_wavevectors": 2, "frequency_cm-1": 37, "speed_km_per_s": 6.2, "lifetime_ps": 48, "percent_of_heat": 2.4}, {"branch": 2, "at": "q = (1/5, 1/15, 0)", "equivalent_wavevectors": 4, "frequency_cm-1": 33, "speed_km_per_s": 3.4, "lifetime_ps": 57, "percent_of_heat": 1.7}, {"branch": 2, "at": "q = (1/5, 0, −1/7)", "equivalent_wavevectors": 2, "frequency_cm-1": 22, "speed_km_per_s": 3.6, "lifetime_ps": 73, "percent_of_heat": 1.6}, {"branch": 3, "at": "q = (1/5, 0, 0)", "equivalent_wavevectors": 2, "frequency_cm-1": 42, "speed_km_per_s": 5.4, "lifetime_ps": 29, "percent_of_heat": 1.4}, {"branch": 1, "at": "q = (1/5, 1/15, −1/7)", "equivalent_wavevectors": 4, "frequency_cm-1": 27, "speed_km_per_s": 3.1, "lifetime_ps": 51, "percent_of_heat": 1.3}], "heat_capacity_weighted_anharmonic_linewidth_percent_of_frequency": 1.8, "cubic_forces_at_classical_thermal_displacements_percent_of_harmonic": 14, "four_phonon_percent_of_heat_carrying_phonons_scattering": 5, "tunnelling_percent_of_conductivity": 4}, "structure": {"cell": {"a": 9.976, "b": 3.817, "c": 7.241, "beta": 116.1}, "sites": [["Ca", "2a", 0, 0, 0], ["Ta", "4i", 0.1785, 0, 0.626], ["O", "4i", 0.0158, 0, 0.6862], ["O", "4i", 0.2995, 0, 0.4336], ["O", "4i", 0.3369, 0, 0.8786]], "relaxed_in": "r²SCAN", "starting_structure": "a calculated one from the Alexandria database"}, "ground_state": {"method": "r²SCAN", "program": "dft", "energy_above_hull_meV_per_atom": 46, "magnetic_order": "none"}, "notes_on_the_results": {"notes": ["The direction of the lowest principal value lies 10° from the normal to a and b.", "The conductivity would be 5% higher without four-phonon scattering, and 1% lower in the relaxation-time approximation.", "Our own correction for the longest sound waves, which phono3py's mesh samples poorly, gives 11% of the conductivity.", "The grains' walls are taken to scatter every phonon. The conductivity in grains includes 0.28 W/(m K) of tunnelling, which was calculated again with the walls' scattering added to the modes' widths. The values by axis within one grain include tunnelling.", "Tunnelling isn't calculated again for the mean values without four-phonon scattering and with one isotope of each element, but is held at 0.28 W/(m K).", "By the fitted force constants, the lowest optical mode at Γ is 119 cm⁻¹, moving the atoms mostly along b, with 96% of its kinetic energy on Ta; and the lowest mode of the waves that double the cell, at q = (0, 0, 1/2), is 49 cm⁻¹, moving the atoms mostly along b, with 86% of its kinetic energy on Ta and 14% on O. A mode can be low because its atoms are heavy, so these shares needn't show which atom is held most loosely.", "A separate calculation of its harmonic spectrum, by frozen waves, found no imaginary mode at its own wavevectors.", "The remaining notes are on the crystal's structure and ground state.", "The crystal lies 46 meV per atom above another structure of this formula, a measured one (COD 9012587) in space group Pnma."]}, "run_times": {"this_property": ["Drawing of randomly displaced supercells: 1 s on 4 vCPUs (AMD EPYC).", "r²SCAN single point, 160 runs: from 8 s (27 atoms, 2×2×2 k-mesh) to 23 s (45 atoms, 2×2×2 k-mesh) on 4 vCPUs (AMD EPYC), summing to 43 min.", "r²SCAN single point, 2 runs (45 atoms, 12 k-points): 10 to 11 s each on 16 vCPUs (AMD EPYC).", "r²SCAN DFPT permittivity and Born charges with their ground state (9 atoms, 72 k-points, further k-points of its own for the field's response): 10 s on 16 vCPUs (AMD EPYC).", "phono3py and FourPhonon, phonon Boltzmann transport with three-phonon scattering and randomly sampled four-phonon processes, after a fit of force constants to given forces (9 atoms, 1,050 three-phonon q-points): 5.1 min on 16 vCPUs (AMD EPYC).", "Together these used 4.4 vCPU-hours."]}}